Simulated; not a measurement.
{"formula": "SbO(PO4)", "space_group": "P2_12_12_1", "property": "relaxed structure and formation energy", "method": {"name": "r²SCAN", "program": "dft", "known_error": "On oxides and halides in our tests, it missed measured formation enthalpies by 0.07 eV per atom and volumes by 1% on average. Its competing phases and elements may have used any of our builds. Put on one zero, their energies agreed within 0.13 meV per atom in nine of ten, but about one magnetic run in fifty ended in another state."}, "notes": ["A learned potential took the relaxation's first steps, and DFT finished it. No distortion of lower symmetry was looked for, except any that an order of spins or orbitals brings, so the crystal may be unstable against one.", "The values with spin–orbit coupling rest on a further run, with no atom moved. All the others leave it out.", "The hull is built from a list of measured and predicted phases of these elements, in the same method. Most of those were relaxed by a learned potential and then loosely by DFT, which in a few left the potential's cell as it was.", "A label such as O1 counts that element's sites, in the structure's order.", "The formation energy is relative to rhombohedral Sb, black P (measured enthalpies usually start from red P or else from white P, which lies higher) and O₂ molecules.", "The gap in r²SCAN is typically 20 to 30% too narrow, by our tests."], "structure": {"cell": {"a": 4.829, "b": 8.578, "c": 8.983}, "sites": [["Sb", "4a", 0.1195, 0.1479, 0.3976], ["P", "4a", 0.1084, 0.5337, 0.7854], ["O", "4a", 0.0511, 0.5044, 0.9523], ["O", "4a", 0.0837, 0.8261, 0.0368], ["O", "4a", 0.1607, 0.0201, 0.806], ["O", "4a", 0.1791, 0.5914, 0.2428], ["O", "4a", 0.2114, 0.7005, 0.7527]], "relaxed_in": "r²SCAN", "before_relaxation": {"source": "a guess, made by putting other elements into another crystal's structure, and relaxing or resizing it with learned potentials", "space_group": "P2_12_12_1", "cell": {"a": 4.833, "b": 8.619, "c": 8.968}, "sites": [["Sb", "4a", 0.1198, 0.1484, 0.3979], ["P", "4a", 0.1093, 0.5339, 0.7853], ["O", "4a", 0.0522, 0.5044, 0.9525], ["O", "4a", 0.0861, 0.8266, 0.0397], ["O", "4a", 0.1577, 0.0195, 0.8077], ["O", "4a", 0.1755, 0.59, 0.2448], ["O", "4a", 0.2083, 0.7008, 0.7524]]}}, "values": {"formation_energy_eV_per_atom": -1.926, "energy_above_hull_meV_per_atom": 13, "cohesive_energy_eV_per_atom": 4.8, "band_gap_eV": 3.49, "gap_is_direct": false, "least_direct_gap_eV": 3.51, "density_g_per_cm3": 4.15, "volume_Å3_per_atom": 13.29, "magnetic_order": "none", "formation_energy_with_spin_orbit_eV_per_atom": -1.919, "band_gap_with_spin_orbit_eV": 3.5, "least_direct_gap_with_spin_orbit_eV": 3.51, "dimensions_of_bonding": 3, "is_polar": false, "nearest_neighbours_Å": {"P–O": 1.53, "Sb–O": 1.91}, "neighbours": {"Sb": "6 O at 1.91 to 2.01 Å [SbO₆ octahedron, angles 84 to 95°]", "P": "4 O (1 at 1.53 and 3 at 1.54 Å)", "O1, O3, O4 and O5": "1 P at 1.53 to 1.54 Å and 1 Sb at 1.97 to 2.01 Å (P–O–Sb 127 to 145°)", "O2": "2 Sb at 1.91 and 1.92 Å (133° apart)"}, "shortest_distances_of_other_pairs_Å": {"Sb–Sb": 3.5}, "lowest_mixture_of_other_formulas": [{"formula": "Sb2(PO4)3", "space_group": "P2_1/c", "share_of_atoms": 0.809, "formation_energy_eV_per_atom": -1.973, "structure_is_from": "the Materials Project"}, {"formula": "Sb2O5", "space_group": "C2/c", "share_of_atoms": 0.167, "formation_energy_eV_per_atom": -1.415}, {"formula": "O2", "space_group": "C2/m", "share_of_atoms": 0.024, "formation_energy_eV_per_atom": -0.028, "structure_is_from": "the Materials Project"}], "energy_above_that_mixture_meV_per_atom": -92}, "measured": ["Measured on SbPO5 (C2/c): volume 12.35 Å³/atom (diffraction)."], "notes_on_the_results": {"notes": ["Through its 6 O, Sb shares corners with 2 Sb (Sb–O–Sb 133°) and 4 P. Through its 4 O, P shares corners with 4 Sb.", "The crystal lies 13 meV per atom above another structure of this formula, a measured one (COD 1530584) in space group C2/c. That structure has a formation energy of −1.939 eV per atom and 12.4 Å³ per atom, and is listed with 14 atoms in its primitive cell. On its own mesh of k-points, that structure's gap is 3.7 eV in r²SCAN.", "The relaxed crystal is itself among the listed phases, one built by analogy with a form of SbAsO₅.", "No moments survive from a start with parallel spins.", "The band gap is indirect, from the zone-boundary point k = (0, 0.5, 0) to Γ. The least direct gap lies at Γ. Here k is in the reciprocal axes of the conventional cell."]}, "run_times": {"relaxation_and_ground_state": ["The learned potential PET-MAD, first guess at the structure, which DFT may not use (28 atoms): 14 s on 4 vCPUs (AMD EPYC).", "r²SCAN single point, 2 runs (28 atoms): 13 s (16 k-points) and 25 s (24 k-points, spin-polarised) on 4 vCPUs (AMD EPYC).", "r²SCAN single point (28 atoms, 108 k-points): 13 s on 16 vCPUs (AMD EPYC).", "r²SCAN relaxation (28 atoms, 24 k-points, 6 steps): 13 s on 16 vCPUs (AMD EPYC).", "r²SCAN single point with band energies (28 atoms, 24 k-points, bands at 53 k-points): 16 s on 16 vCPUs (AMD EPYC).", "r²SCAN single point with band energies (28 atoms, 24 k-points, bands at 8 k-points): 21 s on 4 vCPUs (AMD EPYC).", "r²SCAN+SOC single point with band energies (28 atoms, 16 k-points, bands at 14 k-points): 26 s on 16 vCPUs (AMD EPYC).", "Together these used 23 vCPU-minutes."]}}